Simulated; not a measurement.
{"formula": "Cs3PuO4(OH)2·3H2O", "space_group": "C2/c", "property": "surface energy and band edges", "of": {"face": "(0 0 1)", "terminations": ["Cs (out of CsO), with OH at 0.39 Å and O at 1.08 Å beneath it as cut", "H, with O (out of CsO) at 0.71 Å and OH at 1.10 Å beneath it as cut"]}, "method": {"name": "r²SCAN on a slab", "program": "dft"}, "notes": ["The cut isn't flat, but goes round some atoms.", "The slab's two sides differ, so its energy and stress are their means, and any pair of numbers is in the order of the terminations.", "The slab is bare and stoichiometric. A learned potential (PET-OMat) chose its cut.", "The values leave out spin–orbit coupling.", "The remaining notes are on the crystal's structure and ground state.", "A partly filled 5f shell has several states in r²SCAN, and a calculation can end in one that is up to 0.1 eV per atom above the lowest, with another gap and another ranking of the magnetic orders.", "r²SCAN puts the filled 5f levels of plutonium too high and the empty ones too low, so the real gap may be much wider than r²SCAN's, as it was by 1.5 to 2 eV in our tests of three dioxides.", "With spin–orbit coupling a gap in r²SCAN is usually too narrow, so it needn't be nearer the real one than the gap without.", "r²SCAN can choose the wrong magnetic order, or give one to a crystal that really has none."], "caution": "Some of these results are doubtful; see the notes after them.", "values": {"mean_surface_energy_J_per_m2": null, "ionisation_energy_eV": null, "electron_affinity_eV": null}, "structure": {"cell": {"a": 12.56, "b": 11.458, "c": 8.013, "beta": 92}, "sites": [["Cs", "4e", 0, 0.0645, 0.25], ["Cs", "8f", 0.1987, 0.4093, 0.4528], ["Pu", "4c", 0.25, 0.25, 0], ["O", "4e", 0, 0.5204, 0.25], ["O", "8f", 0.0714, 0.1832, 0.5829], ["O", "8f", 0.0782, 0.3424, -0.0067], ["O", "8f", 0.1869, 0.1237, 0.8844], ["O", "8f", 0.2223, 0.1805, 0.2032], ["H", "8f", 0.0137, 0.2419, 0.5644], ["H", "8f", 0.0304, 0.4263, 0.8382], ["H", "8f", 0.0594, 0.3843, 0.0929], ["H", "8f", 0.0971, 0.1875, 0.6986]], "relaxed_in": "r²SCAN", "starting_structure": "a measured one from the Crystallography Open Database", "slab": {"atoms": 126, "thickness_A": 24.0, "surface_cell": {"a": 8.5, "b": 8.5, "gamma": 95.3}}}, "ground_state": {"method": "r²SCAN", "program": "dft", "energy_above_hull_meV_per_atom": 0, "magnetic_order": "ferromagnetic", "kind_of_order_is_decided_in_this_method": false}, "notes_on_the_results": {"notes": ["As cut, the slab has an electric field inside, from a polar cut or from charge that passes between its sides, and it wasn't relaxed. Another termination of this face needn't have one. Such a field tilts a slab's levels, and makes its energy depend on its thickness. So its figures are unreliable, and none is given as a value.", "The cut breaks 15.3 Cs–O (3.07 to 3.34 Å) bonds per nm², besides 1.4 Cs–O (3.60 Å) contacts and 5.6 H···O (1.67 to 2.15 Å) hydrogen bonds, for the two new faces together.", "The remaining notes are on the crystal's structure and ground state.", "The ground state's moments on plutonium are the spins alone, without the orbital moments that spin–orbit coupling brings. The real moments on plutonium, and their order, may be quite different, or they may vanish.", "The magnetic order is undecided, since the lowest states are too close to rank with confidence."], "on_the_method": {"known_error": "None applies, since it gives no value."}}, "run_times": {"this_property": ["The learned potential PET-OMat, first guess at the structure, which DFT may not use (42 atoms): 11 s on 4 vCPUs (AMD EPYC).", "The learned potential PET-OMat, screening and relaxations of candidate slabs, 6 runs: from 2.2 min (at most 96 atoms, 1 face) to 15 min (at most 200 atoms, 10 faces) on 16 vCPUs, summing to 38 min.", "r²SCAN relaxation in a fixed cell, 6 runs (4 k-points, spin-polarised, cell with vacuum): from 13 min (84 atoms, 12 steps) to 49 min (126 atoms, 9 steps) on 16 vCPUs, summing to 2.5 h.", "r²SCAN single point, 17 runs (spin-polarised): from 22 s (42 atoms, 3×3×3 k-mesh) to 21 min (126 atoms, 9 k-points, cell with vacuum) on 16 vCPUs, summing to 1.7 h.", "r²SCAN single point, 5 runs (126 atoms, spin-polarised, cell with vacuum): from 26 min (9 k-points) to 2.2 h (49 k-points) on 32 vCPUs (Intel Xeon), summing to 8.0 h.", "r²SCAN single point with band energies, 4 runs (spin-polarised): from 43 s (42 atoms, 18 k-points, bands at 1 k-point) to 20 min (126 atoms, 6 k-points, bands at 17 k-points, cell with vacuum) on 16 vCPUs, summing to 48 min.", "HSE06 single point with band energies, 2 runs (42 atoms, 18 k-points, bands at 2 k-points, spin-polarised): 5.4 to 11 min each on 32 vCPUs (Intel Xeon).", "PBEsol+U single point, 2 runs (42 atoms, 9 k-points, spin-polarised): 38 s each on 4 vCPUs (AMD EPYC).", "PBEsol+U search for the lowest filling of the orbitals (42 atoms, 9 k-points, spin-polarised, light settings): 28 s on 4 vCPUs (AMD EPYC).", "HSE06 single point, 3 runs (84 atoms, 4 k-points, spin-polarised, cell with vacuum): 2.2 to 2.6 h each on 32 vCPUs (Intel Xeon), summing to 7.0 h.", "r²SCAN single point, with its SCF unconverged (126 atoms, 9 k-points, spin-polarised, cell with vacuum): 63 min on 16 vCPUs (Intel Xeon).", "Together these used 597 vCPU-hours.", "These runs were for 6 cuts of its faces together."]}}